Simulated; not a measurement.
{"formula": "La3PaS7", "space_group": "Cmcm", "property": "relaxed structure and formation energy", "method": {"name": "r²SCAN+rVV10", "program": "dft", "known_error": "On compounds of Pa to Cm in our tests, with or without rVV10, it missed over 50 measured formation enthalpies by 0.07 to 0.08 eV per atom and 147 volumes by 2.2% on average. Its competing phases and elements may have used any of our builds. Put on one zero, their energies agreed within 0.13 meV per atom in nine of ten, but about one magnetic run in fifty ended in another state."}, "notes": ["A learned potential took the relaxation's first steps, and DFT finished it. No distortion of lower symmetry was looked for, except any that an order of spins or orbitals brings, so the crystal may be unstable against one.", "The values with spin–orbit coupling rest on a further run, with no atom moved. All the others leave it out. With Pa to Cm we haven't tested the coupling's effect on the formation energy against measurement, and it can differ much between functionals and between programs.", "The hull is built from a list of measured and predicted phases of these elements, in the same method. Most of those were relaxed by a learned potential and then loosely by DFT, which in a few left the potential's cell as it was.", "In our tests the cohesive energies of Th to Cm missed by up to 1 eV per atom.", "A label such as La1 counts that element's sites, in the structure's order.", "Our list of phases has no other structure of this formula, so none was compared.", "Few compounds of Pa have been made, so a missing competing phase is likelier than usual.", "Protactinium has no stable isotope, so this crystal is radioactive.", "The gap in r²SCAN+rVV10 is typically 20 to 30% too narrow, by our tests.", "With spin–orbit coupling a gap in r²SCAN+rVV10 is usually too narrow, so it needn't be nearer the real one than the gap without."], "structure": {"cell": {"a": 9.28, "b": 13.392, "c": 9.631}, "sites": [["La", "4a", 0, 0, 0], ["La", "8g", 0.2296, 0.2721, 0.25], ["Pa", "4b", 0, 0.5, 0], ["S", "4c", 0, 0.1345, 0.25], ["S", "4c", 0, 0.4212, 0.25], ["S", "4c", 0, 0.8724, 0.25], ["S", "16h", 0.2116, 0.3737, 0.5298]], "relaxed_in": "r²SCAN+rVV10", "before_relaxation": {"source": "a calculated one from the Alexandria database", "space_group": "Cmcm", "cell": {"a": 9.305, "b": 13.44, "c": 9.671}, "sites": [["La", "4a", 0, 0, 0], ["La", "8g", 0.2296, 0.2719, 0.25], ["Pa", "4b", 0, 0.5, 0], ["S", "4c", 0, 0.134, 0.25], ["S", "4c", 0, 0.4205, 0.25], ["S", "4c", 0, 0.8725, 0.25], ["S", "16h", 0.212, 0.3737, 0.5289]]}}, "values": {"formation_energy_eV_per_atom": -2.268, "energy_above_hull_meV_per_atom": 54, "cohesive_energy_eV_per_atom": 6.0, "band_gap_eV": 1.6, "gap_is_direct": false, "least_direct_gap_eV": 1.63, "density_g_per_cm3": 4.84, "volume_Å3_per_atom": 27.2, "magnetic_order": "none", "formation_energy_with_spin_orbit_eV_per_atom": -2.275, "band_gap_with_spin_orbit_eV": 1.44, "least_direct_gap_with_spin_orbit_eV": 1.47, "dimensions_of_bonding": 3, "is_polar": false, "nearest_neighbours_Å": {"Pa–S": 2.61, "La–S": 2.82}, "neighbours": {"La1": "8 S (2 at 2.95, 2 at 3.01 and 4 at 3.18 Å) [LaS₈ cube]", "La2": "7 S at 2.82 to 3.02 Å", "Pa": "6 S (4 at 2.61 and 2 at 2.63 Å) [PaS₆ octahedron, angles 81 to 99°]", "S1 and S3": "4 La at 2.82 to 3.01 Å", "S2": "2 Pa at 2.63 Å (133° apart) and 2 La at 2.92 Å", "S4": "1 Pa at 2.61 Å and 3 La (1 at 2.93, 1 at 3.02 and 1 at 3.18 Å)"}, "lowest_mixture_of_other_formulas": [{"formula": "LaPaS4", "space_group": "R-3m", "share_of_atoms": 0.545, "formation_energy_eV_per_atom": -2.143, "structure_is_by_analogy": true}, {"formula": "La2S3", "space_group": "Pnma", "share_of_atoms": 0.455, "formation_energy_eV_per_atom": -2.538, "structure_is_from": "the Materials Project"}], "energy_above_that_mixture_meV_per_atom": 54}, "notes_on_the_results": {"notes": ["Through its 8 S, La1 shares edges with 10 La and 2 Pa. Through its 7 S, La2 shares edges with 7 La and 2 Pa, and corners with 1 La and 2 Pa. Through its 6 S, Pa shares edges with 6 La, and corners with 4 La and 2 Pa (Pa–S–Pa 133°).", "The formation energy is relative to double hcp La, tetragonal Pa and orthorhombic S₈.", "No moments survive from a start with parallel spins.", "The band gap is indirect, from the zone-boundary point k = (0, 1, 0) to Γ. The least direct gap lies at the zone-boundary point k = (0, 1, 0). Here k is in the reciprocal axes of the conventional cell."]}, "run_times": {"relaxation_and_ground_state": ["The learned potential PET-MAD, first guess at the structure, which DFT may not use (22 atoms): 16 s on 4 vCPUs (Intel Xeon).", "r²SCAN+rVV10 single point, 2 runs (22 atoms, 16 k-points): 21 s and 56 s (spin-polarised) on 4 vCPUs (Intel Xeon).", "r²SCAN+rVV10 single point (22 atoms, 60 k-points): 11 s on 16 vCPUs (Intel Xeon).", "r²SCAN+rVV10 relaxation (22 atoms, 16 k-points, 6 steps): 9 s on 16 vCPUs (AMD EPYC).", "r²SCAN+rVV10 single point with band energies, 3 runs (22 atoms, 16 k-points): from 13 s (bands at 10 k-points) to 20 s (bands at 23 k-points) on 16 vCPUs (Intel Xeon), summing to 53 s.", "r²SCAN+rVV10+SOC single point with band energies, 2 runs (22 atoms, 16 k-points): 20 s (with a search for the band edges over many further k-points) and 22 s (bands at 11 k-points) on 16 vCPUs.", "Together these used 37 vCPU-minutes."]}}